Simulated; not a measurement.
{"formula": "FeP3O9", "space_group": "P-1", "property": "relaxed structure and formation energy", "method": {"name": "r²SCAN+U (U = 2.5 eV on Fe)", "program": "dft", "known_error": "On oxides and halides with a U in our tests, it missed measured formation enthalpies by 0.03 eV per atom and volumes by 1% on average. Its competing phases and elements may have used any of our builds. Put on one zero, their energies agreed within 0.13 meV per atom in nine of ten, but about one magnetic run in fifty ended in another state."}, "notes": ["A learned potential took the relaxation's first steps, and DFT finished it. No distortion of lower symmetry was looked for, except any that an order of spins or orbitals brings, so the crystal may be unstable against one.", "The hull is built from a list of measured and predicted phases of these elements, in the same method. Most of those were relaxed by a learned potential and then loosely by DFT, which in a few left the potential's cell as it was.", "The energies of the metals with a U, and of O₂, F₂ and Cl₂, each have a shift that is fitted to measured formation enthalpies.", "A label such as P1 counts that element's sites, in the structure's order.", "The formation energy is relative to Fe's fitted energy, black P (measured enthalpies usually start from red P or else from white P, which lies higher) and O₂'s fitted energy.", "Its gap is called direct or indirect in the zone of the magnetic cell, which is twice as large as the crystal's primitive cell and folds its bands.", "In our tests on oxides, the gap in r²SCAN with a U missed measured ones by 0.5 eV on average, and was about as often too wide as too narrow.", "r²SCAN+U can choose the wrong magnetic order, or give one to a crystal that really has none."], "values": {"formation_energy_eV_per_atom": -2.241, "energy_above_hull_meV_per_atom": 61, "band_gap_eV": 2.33, "gap_is_direct": false, "least_direct_gap_eV": 2.35, "density_g_per_cm3": 3.07, "volume_Å3_per_atom": 12.19, "magnetic_order": "antiferromagnetic", "kind_of_order_is_decided_in_this_method": true, "net_moment_μB_per_formula_unit": 0.0, "dimensions_of_bonding": 3, "is_polar": false, "nearest_neighbours_Å": {"P–O": 1.46, "Fe–O": 1.92}, "neighbours": {"Fe": "6 O at 1.92 to 2.26 Å [FeO₆ octahedron, uneven bonds, angles 77 to 100°]", "P1, P2 and P3": "4 O at 1.46 to 1.63 Å", "O1, O2, O4 and O8": "1 P at 1.48 to 1.51 Å and 1 Fe at 1.92 to 1.98 Å (P–O–Fe 135 to 163°)", "O3": "1 P at 1.52 Å and 2 Fe at 2.12 and 2.26 Å", "O5, O6 and O7": "2 P at 1.55 to 1.63 Å (131 to 144° apart)", "O9": "1 P at 1.46 Å"}, "shortest_distances_of_other_pairs_Å": {"Fe–Fe": 3.41}, "lowest_mixture_of_other_formulas": [{"formula": "Fe4(P2O7)3", "space_group": "P2_1/c", "share_of_atoms": 0.596, "formation_energy_eV_per_atom": -2.243, "structure_is_from": "the Materials Project"}, {"formula": "P2O5", "space_group": "Pnma", "share_of_atoms": 0.404, "formation_energy_eV_per_atom": -2.224, "structure_is_from": "the Materials Project"}], "energy_above_that_mixture_meV_per_atom": -6}, "measured": ["Measured on Fe(PO3)3 (amorphous): density 2.8 g/cm³ (melt-quenched glass).", "Measured on FeP3O9 (Cc): volume 12.08 Å³/atom (diffraction)."], "structure": {"cell": {"a": 6.573, "b": 6.822, "c": 7.269, "alpha": 102.44, "beta": 92.68, "gamma": 93.59}, "sites": [["Fe", "2i", 0.1585, 0.0991, 0.3584], ["P", "2i", 0.1422, 0.2109, 0.9488], ["P", "2i", 0.3326, 0.4475, 0.7051], ["P", "2i", 0.3353, 0.8889, 0.7037], ["O", "2i", 0.0525, 0.8534, 0.1706], ["O", "2i", 0.1265, 0.2497, 0.1576], ["O", "2i", 0.1689, 0.9202, 0.563], ["O", "2i", 0.1746, 0.3416, 0.5526], ["O", "2i", 0.2514, 0.4036, 0.902], ["O", "2i", 0.2878, 0.6818, 0.7547], ["O", "2i", 0.3023, 0.0409, 0.8977], ["O", "2i", 0.4488, 0.0769, 0.3393], ["O", "2i", 0.452, 0.5862, 0.3129]], "relaxed_in": "r²SCAN+U (U = 2.5 eV on Fe)", "before_relaxation": {"source": "a calculated one from the Alexandria database", "space_group": "P-1", "cell": {"a": 6.713, "b": 6.884, "c": 7.36, "alpha": 102, "beta": 93.21, "gamma": 93.72}, "sites": [["Fe", "2i", 0.1645, 0.0987, 0.3569], ["P", "2i", 0.1426, 0.2075, 0.9446], ["P", "2i", 0.33, 0.4481, 0.7039], ["P", "2i", 0.3333, 0.8881, 0.7015], ["O", "2i", 0.0509, 0.8562, 0.1741], ["O", "2i", 0.1305, 0.2458, 0.1523], ["O", "2i", 0.1711, 0.9217, 0.5591], ["O", "2i", 0.1781, 0.3411, 0.5475], ["O", "2i", 0.2469, 0.402, 0.8978], ["O", "2i", 0.28, 0.6807, 0.7507], ["O", "2i", 0.3015, 0.0392, 0.8941], ["O", "2i", 0.4524, 0.0804, 0.3376], ["O", "2i", 0.456, 0.5806, 0.3069]]}}, "notes_on_the_results": {"notes": ["Through its 6 O, Fe shares an edge with 1 Fe, and corners with 6 P. Through its 4 O, P1 shares corners with 2 Fe and 2 P (P–O–P 131°). Through its 4 O, P2 shares corners with 1 Fe and 2 P (P–O–P 131 to 144°). Through its 4 O, P3 shares corners with 3 Fe and 2 P (P–O–P 131 to 144°).", "The crystal lies 61 meV per atom above another structure of this formula, a measured one (COD 1520966) in space group Cc. That structure has a formation energy of −2.302 eV per atom and 12.3 Å³ per atom, and is listed with 78 atoms in its primitive cell. On its own mesh of k-points, that structure's gap is 3.1 eV in r²SCAN+U (a full calculation may find another magnetic order, and a gap that differs by about 1 eV).", "Occupations of the d shells' natural orbitals, out of 1 for each spin, with U = 2.5 eV on Fe: Fe, majority 1.00, 0.99 × 4 and minority 0.23, 0.18, 0.11, 0.09, 0.08."]}, "run_times": {"relaxation_and_ground_state": ["The learned potential PET-OMat, first guess at the structure, which DFT may not use (26 atoms): 18 s on 4 vCPUs (AMD EPYC).", "r²SCAN+U single point, 27 runs (spin-polarised): from 5 s (26 atoms, 24 k-points, light settings) to 79 s (26 atoms, 144 k-points) on 16 vCPUs, summing to 8.8 min.", "r²SCAN+U single point (26 atoms, 3×3×3 k-mesh, light settings): 12 s on 4 vCPUs (Intel Xeon).", "r²SCAN+U relaxation (26 atoms, 36 k-points, spin-polarised, 9 steps): 36 s on 16 vCPUs (Intel Xeon).", "r²SCAN+U single point with band energies, 3 runs (52 atoms, 72 k-points, spin-polarised): from 79 s (bands at 30 k-points) to 3.6 min (bands at 96 k-points) on 16 vCPUs (Intel Xeon), summing to 6.8 min.", "Together these used 4.3 vCPU-hours."]}}